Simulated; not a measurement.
{"material": "amorphous Ge₃₈Sb₆Te₂₉Se₂₇", "nominal_atomic_percent": {"Ge": 38.0, "Sb": 6.0, "Se": 27.0, "Te": 29.0}, "how_its_cells_were_made": "A learned potential (a NEP) cooled 6 melts of about 100 atoms (starting temperature 1200 K) at 0.7 K/ps, under 0.3 GPa, and another, PET-MAD, annealed them. VASP, in r²SCAN+rVV10 without spin, then relaxed each glass's atoms and volume at 0 K. The melts were cooled under a load, which was chosen to bring six trial glasses near their measured densities. So fast a quench leaves more disorder than a real glass has, and the composition may really crystallise or unmix.", "cell": "Number 2 of 6. One cell's values scatter about the glass's.", "atoms_in_the_cell": {"Ge": 38, "Sb": 6, "Se": 27, "Te": 29}, "structure": {"method": "A learned potential's quench, last relaxed in r²SCAN+rVV10 by our DFT code.", "cubic_cell_side_angstrom": 14.38, "positions_angstrom": {"Ge": [[5.43, 7.42, 4.03], [4.91, 0.56, 9.3], [13.9, 14.23, 12.23], [4.44, 2.96, 10.33], [8.02, 10.36, 3.39], [8.04, 7.2, 6.81], [1.52, 6.76, 10.06], [6.17, 13.73, 12.34], [14.03, 10.08, 7.41], [4.73, 5.4, 12.71], [0.07, 11.19, 3.79], [13.65, 12.68, 1.12], [9.05, 12.7, 10.76], [4.09, 11.42, 10.17], [6.45, 2.28, 2.21], [12.41, 7.87, 10.34], [4.66, 6.84, 9.33], [0.09, 1.84, 6.04], [13.44, 13.36, 7.68], [12.21, 4.36, 2.5], [11.58, 3.98, 6.05], [1.64, 0.7, 3.14], [2.84, 12.34, 0.25], [10.33, 12.43, 4.51], [8.22, 7.84, 10.12], [0.24, 5.07, 11.97], [10.46, 12.14, 0.17], [11.06, 5.16, 13.43], [10.75, 7.58, 2.25], [7.46, 3.65, 5.52], [11.01, 0.48, 6.97], [5.39, 9.61, 7.16], [11.24, 6.52, 5.82], [3.78, 2.34, 5.77], [6.88, 6.26, 2.18], [12.43, 1.41, 13.75], [5.47, 1.66, 13.45], [9.87, 9.14, 13.24]], "Sb": [[3.2, 8.13, 1.36], [14.14, 9.38, 14.31], [11.94, 2.67, 9.9], [5.34, 9.89, 13.6], [2.63, 12.85, 6.46], [7.03, 14.22, 5.52]], "Se": [[12.6, 10.61, 2.41], [3.8, 13.7, 11.19], [4.75, 5.88, 0.72], [3.62, 7.24, 11.72], [4.73, 0.95, 1.28], [13.59, 3.77, 7.37], [8.97, 6.57, 4.68], [9.16, 13.21, 6.82], [0.8, 9.56, 5.38], [10.08, 5.1, 1.71], [6.26, 1.91, 6.98], [9.11, 13.55, 13.04], [11.91, 7.94, 14.23], [7.83, 9.44, 7.59], [12.01, 2.59, 4.1], [9.87, 9.99, 4.76], [12.28, 5.58, 11.05], [2.78, 8.25, 8.56], [3.06, 7.21, 3.76], [9.88, 2.67, 7.22], [12.73, 12.01, 13.25], [0.95, 7.14, 0.7], [8.27, 12.64, 2.9], [12.04, 11.3, 7.18], [5.25, 12.15, 0.55], [1.47, 2.89, 4.29], [9.21, 6.12, 8.54]], "Te": [[1.01, 11.73, 8.94], [3.19, 3.28, 12.75], [7.38, 3.22, 0.01], [13.55, 7.54, 8.02], [6.55, 4.42, 11.08], [0.21, 2.56, 10.92], [5.6, 6.34, 6.45], [2.59, 10.56, 12.78], [2.39, 11.15, 2.56], [10.39, 2.57, 12.45], [8.5, 1.63, 3.73], [1.55, 0.22, 14.18], [6.66, 10.9, 11.22], [3.12, 4.6, 8.74], [0.07, 8.97, 11.42], [5.28, 12.34, 7.76], [2.11, 0.91, 7.81], [5.29, 3.97, 3.77], [7.53, 0.56, 10.28], [13.7, 3.54, 0.44], [13.01, 6.56, 3.71], [7.79, 8.85, 1.26], [5.59, 10.08, 4.41], [8.77, 6.64, 12.71], [14.11, 13.63, 4.73], [10.45, 9.55, 10.42], [4.06, 14.36, 4.35], [11.52, 0.04, 1.48], [11.57, 14.21, 9.74]]}}, "density": {"method": "The volume that VASP's r²SCAN+rVV10 gave after the learned potential's quench.", "known_error": "It was about 4% under the measured density in 32 chalcogenide glasses and films.", "g_per_cm3": 5.21}, "thermal_conductivity": {"method": "Calculated by the harmonic theory of Allen and Feldman, in r²SCAN+rVV10 without spin, by our plane-wave PAW DFT code. That relaxed the cell's atoms again at its volume, to 0.003 eV/Å, and found its force constants by perturbation theory, at 300 eV and Γ. They were interpolated to 4×4×4 wavevectors, with the long-ranged forces of the Born charges. A mode's diffusivity sums its couplings to the others by the heat flux, and we gave that sum's delta function a Gaussian's standard deviation of 0.34 meV, which is four spacings of the lower half of the modes. The modes have Bose–Einstein statistics, and the structure is frozen at every temperature. Anharmonicity, the long free paths of sound waves, any electrons' heat and a film's interfaces are left out.", "known_error": "It usually reads low, and it failed its check on changes. For about 35 chalcogenide glasses and films at room temperature, it gave a median of about 0.75 of the measured value, and 0.6 to 1.15 for eight in ten. Most bulk selenides read about 0.7, as did Ge₂Sb₂Te₅, the best-measured film, while one laboratory's films and two Te-rich glasses mostly read high. It followed the changes among bulk Ge–Ga–Se glasses, but among like tellurides it did worse than assuming none. Other temperatures are unchecked, and many such glasses soften or crystallise below 600 K.", "at_300_k_w_per_m_k": 0.179, "along_x_y_and_z_at_300_k_w_per_m_k": [0.171, 0.164, 0.201], "by_temperature_w_per_m_k": {"100 K": 0.163, "150 K": 0.172, "200 K": 0.176, "250 K": 0.178, "300 K": 0.179, "400 K": 0.18, "500 K": 0.18, "600 K": 0.181}}, "dielectric_response": {"method": "Perturbation theory in r²SCAN+rVV10 by our DFT code, on one shifted k-point, with the ions' part from the harmonic modes at Γ. One soft mode can dominate that part in a cell.", "known_error": "These weren't checked against measurements, and defect levels in a quenched cell's gap can inflate them. In 99 chalcogenide cells the electronic constant was a median 6% above that of a method in VASP, and the static one 9%. In this cell, the program warned that the k-points may be too few for this response.", "electronic_dielectric_constant": 14.3, "static_dielectric_constant": 33.9, "mean_born_charges_e": {"Ge": 2.49, "Sb": 3.79, "Se": -2.25, "Te": -1.95}}, "run_times": ["r²SCAN+rVV10 relaxation, perturbation theory with a field and Allen–Feldman sums in our DFT code (100 atoms): 1,168 s on 16 vCPUs (AMD EPYC)."]}